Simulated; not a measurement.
{"formula": "Rb2HfSeS2", "space_group": "Cmcm", "property": "spin–orbit splittings at the band edges", "method": {"name": "r²SCAN with spin–orbit coupling", "program": "dft", "known_error": "In our tests on 11 semiconductors with no atom heavier than tellurium, r²SCAN's split-off energies were typically 5% under the measured ones (in Carrier and Wei, arXiv:cond-mat/0403409), while its gaps are usually too narrow, and its spin splittings have had only one test against measurement (Sakano et al., arXiv:1205.3005)."}, "notes": ["The bands, and so the gap, were made self-consistent with spin–orbit coupling, with no atom moved.", "The crystal has an inversion, which with time reversal keeps every level twofold, so no band's spins are split.", "Coordinates of k are in the reciprocal axes of the conventional cell.", "The remaining notes are on the crystal's structure and ground state.", "The gap in r²SCAN+rVV10 is typically 20 to 30% too narrow, by our tests."], "structure": {"cell": {"a": 12.067, "b": 9.064, "c": 6.763}, "sites": [["Rb", "8g", 0.1593, 0.1705, 0.25], ["Hf", "4c", 0, 0.5795, 0.25], ["Se", "4c", 0, 0.8516, 0.25], ["S", "8e", 0.3595, 0, 0]], "relaxed_in": "r²SCAN+rVV10", "starting_structure": "a guess, made by putting other elements into another crystal's structure, and relaxing or resizing it with learned potentials"}, "values": {"r²SCAN_gap_without_the_coupling_eV": 2.09, "r²SCAN_gap_with_the_coupling_eV": 2.08, "valence_top_at": "zone-boundary point k = (1, 0, 0)", "conduction_bottom_at": "zone-boundary point k = (1, 0, 0)", "valence_spin_splitting_meV": 0, "valence_spin_splitting_coefficient_α_eV_Å": 0, "conduction_spin_splitting_meV": 0, "conduction_spin_splitting_coefficient_α_eV_Å": 0}, "ground_state": {"method": "r²SCAN+rVV10", "program": "dft", "energy_above_hull_meV_per_atom": 0, "magnetic_order": "none"}, "notes_on_the_results": {"notes": ["Without the coupling, neither edge is a threefold level that lies clear of the other bands, so no split-off energy is given.", "The remaining notes are on the crystal's structure and ground state.", "The crystal's relaxation began in space group C2/c with 12 atoms in the primitive cell, and ended within 0.03 Å of the higher symmetry of space group Cmcm."]}, "run_times": {"this_property": ["r²SCAN single point, 2 runs (12 atoms): 17 s (36 k-points) and 29 s (96 k-points) on 4 vCPUs (Intel Xeon).", "r²SCAN single point with band energies (12 atoms, 36 k-points, bands at 56 k-points): 6 s on 16 vCPUs (AMD EPYC).", "r²SCAN single point with band energies (12 atoms, 36 k-points, bands at 4 k-points): 19 s on 4 vCPUs (Intel Xeon).", "r²SCAN+SOC single point with band energies (12 atoms, 36 k-points, with a search for the band edges over many further k-points): 12 s on 16 vCPUs (AMD EPYC).", "Together these used 9.1 vCPU-minutes."]}}